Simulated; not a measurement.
{"formula": "RbGa2Br8", "space_group": "C2/m", "property": "relaxed structure and formation energy", "method": {"name": "r²SCAN+rVV10", "program": "dft", "known_error": "On compounds with a large volume per atom in our tests, it missed measured formation enthalpies by 0.06 eV per atom and volumes by 1.7% on average. Its competing phases and elements may have used any of our builds. Put on one zero, their energies agreed within 0.13 meV per atom in nine of ten, but about one magnetic run in fifty ended in another state."}, "notes": ["The hull is built from a list of measured and predicted phases of these elements, in the same method. Most of those were relaxed by a learned potential and then loosely by DFT, which in a few left the potential's cell as it was.", "The states at the Fermi level are averaged over about 0.1 eV.", "A label such as Br1 counts that element's sites, in the structure's order.", "The formation energy is relative to bcc Rb, α-Ga and solid Br₂.", "Our list of phases has no other structure of this formula, so none was compared."], "caution": "Some of these results are doubtful; see the notes after them.", "values": {"formation_energy_eV_per_atom": -1.0, "energy_above_hull_meV_per_atom": 80, "cohesive_energy_eV_per_atom": 2.7, "band_gap_eV": 0.0, "states_at_fermi_level_per_eV_per_atom": 0.29, "unenhanced_sommerfeld_coefficient_mJ_per_K2_per_mol_of_atoms": 0.69, "density_g_per_cm3": 3.84, "volume_Å3_per_atom": 33.93, "magnetic_order": "none", "list_of_orders": [{"order": "spins opposed in all of the Br3–Br3 pairs at 4.15 Å, all at 4.81 Å and all at 6.38 Å (0.2 μB on Br)", "energy_meV_per_magnetic_atom": -3.9}, {"order": "spins opposed in none of the Br3–Br3 pairs at 4.15 Å, all at 4.81 Å and none at 6.38 Å (0.2 μB on Br)", "energy_meV_per_magnetic_atom": -3.9}, {"order": "spins opposed in all of the Br3–Br3 pairs at 4.15 Å, none at 4.81 Å and none at 6.38 Å (0.2 μB on Br)", "energy_meV_per_magnetic_atom": -3.9}, {"order": "spins opposed in none of the Br3–Br3 pairs at 4.15 Å, none at 4.81 Å and all at 6.38 Å (0.2 μB on Br)", "energy_meV_per_magnetic_atom": -3.9}, {"order": "no moments", "energy_meV_per_magnetic_atom": 0}], "dimensions_of_bonding": 3, "is_polar": false, "nearest_neighbours_Å": {"Ga–Br": 2.31, "Rb–Br": 3.51}, "neighbours": {"Rb": "10 Br (2 at 3.51, 4 at 3.62 and 4 at 3.74 Å)", "Ga": "4 Br (1 at 2.31, 1 at 2.32 and 2 at 2.36 Å) [GaBr₄ tetrahedron, angles 94 to 114°]", "Br1": "1 Ga at 2.31 Å and 1 Rb at 3.51 Å", "Br2": "1 Ga at 2.32 Å and 2 Rb at 3.74 Å", "Br3": "1 Ga at 2.36 Å and 1 Rb at 3.62 Å"}, "lowest_mixture_of_other_formulas": [{"formula": "RbGaBr4", "space_group": "P2_1/c", "share_of_atoms": 0.545, "formation_energy_eV_per_atom": -1.372, "structure_is_by_analogy": true}, {"formula": "GaBr3", "space_group": "P2_1/c", "share_of_atoms": 0.364, "formation_energy_eV_per_atom": -0.912, "structure_is_from": "the Materials Project"}, {"formula": "Br2", "share_of_atoms": 0.091}], "energy_above_that_mixture_meV_per_atom": 80}, "structure": {"cell": {"a": 13.697, "b": 6.637, "c": 8.85, "beta": 111.91}, "sites": [["Rb", "2a", 0, 0, 0], ["Ga", "4i", 0.2036, 0, 0.6716], ["Br", "4i", 0.1853, 0, 0.4017], ["Br", "4i", 0.3794, 0, 0.843], ["Br", "8j", 0.1085, 0.2594, 0.738]], "relaxed_in": "r²SCAN+rVV10", "before_relaxation": {"source": "a calculated one from the Alexandria database", "space_group": "C2/m", "cell": {"a": 15.698, "b": 9.276, "c": 7.477, "beta": 109.41}, "sites": [["Rb", "2a", 0, 0, 0], ["Ga", "4i", 0.1811, 0, 0.6743], ["Br", "4i", 0.206, 0, 0.3834], ["Br", "4i", 0.3149, 0, 0.9372], ["Br", "8j", 0.0962, 0.2062, 0.707]]}}, "notes_on_the_results": {"notes": ["DFT reaches this structure both by itself and after a learned potential has taken the relaxation's first steps. No distortion of lower symmetry was looked for, except any that an order of spins or orbitals brings, so the crystal may be unstable against one.", "The crystal's relaxation moved far from the starting structure.", "The crystal's strongest bonds, judged by their lengths, formed chains before its relaxation, and now form a three-dimensional network. A bond that joins them, Rb–Br, has shortened from 5.41 to 3.74 Å.", "This is the lowest state found from 19 collinear starts. The list's distances and energies, per magnetic atom, are from rougher runs with fewer k-points, on the structure relaxed from parallel spins. With the full k-points, and relaxed only where that promised a gain, the lowest of them loses its moments. The list leaves out further states, from −3.8 up. The atoms that count as magnetic here are half of the Br.", "Its Fermi level lies about 0.2 eV below a gap of about 3.2 eV, with 1 hole between them for every 11 atoms.", "In our runs, under 1% of the halogen-rich crystals that began from a measured structure were metals without moments. So the real crystal may distort, split its valences or take moments, and have a gap, though HSE06 seldom opened one in such a metal's own structure."]}, "run_times": {"relaxation_and_ground_state": ["The learned potential PET-MAD, first guess at the structure, which DFT may not use (11 atoms): 19 s on 4 vCPUs (AMD EPYC).", "r²SCAN+rVV10 single point, 4 runs (11 atoms): from 8 s (72 k-points, light settings) to 26 s (24 k-points, spin-polarised) on 4 vCPUs (Intel Xeon), summing to 59 s.", "r²SCAN+rVV10 single point, 24 runs: from 5 s (11 atoms, 72 k-points, spin-polarised, light settings) to 50 s (11 atoms, 240 k-points, spin-polarised) on 16 vCPUs, summing to 6.1 min.", "r²SCAN+rVV10 relaxation, 6 runs (11 atoms): from 7 s (48 k-points, spin-polarised, 2 steps) to 2.3 min (100 k-points, spin-polarised, 15 steps) on 16 vCPUs (Intel Xeon), summing to 5.3 min.", "r²SCAN+rVV10 single point with band energies (11 atoms, 135 k-points, bands at 185 k-points): 6 s on 16 vCPUs (AMD EPYC).", "Together these used 3.2 vCPU-hours."]}}